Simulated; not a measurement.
{"title": "On β-ZrF₄(100), Hhfac hands one hfac to one Zr atom, and leaves with one of the surface's halogen atoms", "sort": "barrier of a ligand exchange", "process": "A model of a step in thermal atomic layer etching. Materials and reagents are varied systematically, so this pair needn't be a known or workable etch.", "equation": "F* + Hhfac → hfac* + HF", "notation": "A star marks what is bound to the surface. Each gas is the one written molecule, though some would condense or form dimers, as those of Al and Ga do strongly. hfac is hexafluoroacetylacetonate.", "surface": "β-ZrF₄(100). The reacting atom is one of the top Zr atoms, chosen for its low coordination. It starts with 6 F as neighbours, of which 1 F is terminal. Only paths that hand the ligand to that atom were searched.", "series": [{"series": "On fluorides and fluorinated surfaces, Hhfac hands one hfac to a metal atom, and leaves with one of the surface's halogen atoms", "what_changes": "the surface", "here": "β-ZrF₄(100)"}, {"series": "On surfaces of ZrF₄, Hhfac hands one hfac to a metal atom, and leaves with one of the surface's halogen atoms", "what_changes": "the face or the site", "here": "β-ZrF₄(100)"}, {"series": "On β-ZrF₄(100), HL hands one L to one Zr atom, and leaves with one of the surface's halogen atoms", "what_changes": "the ligand L", "here": "hfac"}], "method": {"slab": "The slab was cut from the crystal, at r²SCAN+rVV10's lattice, as a stoichiometric and nonpolar one whose ending the learned potential PET-MAD chose. Both its sides were relaxed in r²SCAN+rVV10 before its lowest atoms were held. For this record DFT relaxed all but the 54 held atoms of the slab's 160 (Zr₃₂F₁₂₈), in a periodic cell of 12.59 by 12.59 Å at 75° (1.54 nm²) that is 30 Å high.", "dft": "Plane-wave PAW DFT, with a cutoff of 570 eV (around which the plane waves fade out), the Γ point alone, Gaussian smearing of 0.02 eV and a dipole correction. Each gas is one molecule in a box, at the same cutoff. Structures were converged on r²SCAN+rVV10's own forces, to 0.03 eV/Å unless a doubt says otherwise, by our optimiser, in which a learned potential only chooses the next point. Each energy is then a single point with a search for lower electronic states, magnetic ones included. The values in HSE06-D3(BJ), rev-vdW-DF2, RPBE and ωB97M-V are such single points on r²SCAN+rVV10's structures, and not those methods' own minima or saddles. RPBE has no dispersion term, so can put a state that dispersion binds, as it does a large adsorbed molecule, far too high.", "search": "Paths were searched with the potential PET-MAD (PET-MAD-S 1.6, learned from r²SCAN without spin), with D3(BJ) added. From 30 choices of reacting atoms it relaxed 224 poses with the bonds half made, tried to climb from 44 of them to saddles, and drove the bonds from 20 other starts, and found 18 paths, repeats included. The choices were of these sorts: H goes to a terminal F of the same Zr atom; H goes to a terminal F that isn't bonded to that Zr atom; H goes to a bridging F of the same Zr atom; H goes to a bridging F that isn't bonded to that Zr atom. 2 of the lowest paths were then tried in DFT. The record gives one that runs downhill from the gas if there is one, and otherwise the lowest, preferring those without side reactions. Each saddle has a negative curvature in DFT, and was followed down on both sides. A lower path, or another reaction altogether, may exist. Any barrier between the gas and the path's start wasn't searched for in DFT. Where a path's products lie above its saddle, it was ranked mostly by their energy in the potential. The potential also searched for deeper bound states, from about 30 starts in which the ligand had already passed.", "zero_point_terms": "They are harmonic, from the vibrations of 12 atoms at and around the reacting bonds, with all the others held. None is given for a value whose free molecule isn't wholly among those atoms.", "warnings": "The optimiser's points go through the program's interface for dynamics, which can warn of a trajectory's energy whenever the search jumps to an unrelated structure. A real change of electronic state at a given structure shows against its single point, and is then listed as a doubt."}, "known_errors": ["This sort missed our check against the temperatures at which chlorosilanes begin to exchange Cl for F on fluoride powders, which tests only an order. Over 14 cases, the path's highest point over the free reagent in r²SCAN+rVV10 put 16 of 22 like pairs (73%) in the measured order, where the mark was 75% and chance gives 50%. No other reagent or sort of surface was tested. Si(CH₃)₄, which doesn't react, lay above SiCl₄ on 5 of the 5 fluorides that have both values, where the mark was 5 of 6. No single step's measured barrier was found.", "A search with twice the effort and another seed led DFT to a highest saddle or a product over 0.1 eV lower in 8 of 28 repeated cases (by up to 1.19 eV), and to another sort of outcome in 3. On bare oxides alone, it found a lower one in 4 of 7. A finer k-mesh changed 14 cases' energies by 0.003 eV on average (0.4% of their mean size), and by at most 0.01.", "Molecules and crystals passed our check of the changes between like cases, against measured or tabulated enthalpies, which include the vibrations that these energies lack. r²SCAN+rVV10's mean errors, with their shares of the enthalpies' mean size, were 0.17 eV (5%) for 19 sublimations of halides, 0.10 eV (9%) for 13 gaseous dimers and adducts, 0.31 eV (33%) for 9 gas reactions that each exchange two to four F for Cl (half of it from InF₃ alone) and 0.33 eV (35%) for 4 reactions that form gaseous acetylacetonates. In the first two groups its values mostly lie above the enthalpies. On r²SCAN+rVV10's structures the four shares were 4, 8, 50 and 52% in HSE06-D3(BJ); 11, 10, 39 and 46% in rev-vdW-DF2; 43, 42, 41 and 53% in RPBE; 4, 5, 35 and 24% in ωB97M-V.", "Energies are electronic ones, extrapolated to no smearing, with no zero-point, thermal or entropy terms and no spin–orbit coupling. They hold for this slab and coverage, and the slab's size wasn't varied for this case."], "reacting_bonds": {"site_and_mechanism": "H goes to a terminal F of the same Zr atom", "bonds_to_form": ["O162–Zr25", "H161–F143"], "bonds_to_break": ["H161–O174"], "bonds_free_to_break_or_stay": ["F143–Zr25"]}, "outcome": "One saddle was found on the path. This path's largest rise is from the path's start to the products apart. Off this path, a larger rise is the leaving molecule's desorption (with any later settling of the surface), after the exchange, from the most strongly bound state that a separate search found.", "values": [{"quantity": "barrier", "definition": "The energy of the saddle less that of the path's start.", "eV": {"r²SCAN+rVV10": 0.6, "HSE06-D3(BJ)": 0.63, "rev-vdW-DF2": 0.57, "RPBE": 0.62, "ωB97M-V": 0.62}, "agreement": "The slab's 4 methods with dispersion span 0.06 eV, or 10% of r²SCAN+rVV10's value.", "zero_point_term_to_add_eV": {"r²SCAN+rVV10": -0.09}}, {"quantity": "saddle's energy from the gas", "definition": "The energy of the saddle less that of the reactants apart. It's negative where the saddle lies below the gas's level.", "eV": {"r²SCAN+rVV10": -0.84, "HSE06-D3(BJ)": -0.51, "rev-vdW-DF2": -0.44, "RPBE": 1.03, "ωB97M-V": -0.8}, "agreement": "The slab's 4 methods with dispersion agree on the sign, and span 0.40 eV, or 48% of r²SCAN+rVV10's value. RPBE, without dispersion, has the opposite sign to r²SCAN+rVV10."}, {"quantity": "reverse barrier", "definition": "The energy of the saddle less that of the path's end.", "eV": {"r²SCAN+rVV10": 0.38, "HSE06-D3(BJ)": 0.37, "rev-vdW-DF2": 0.31, "RPBE": 0.29, "ωB97M-V": 0.42}, "agreement": "The slab's 4 methods with dispersion span 0.11 eV, or 29% of r²SCAN+rVV10's value.", "zero_point_term_to_add_eV": {"r²SCAN+rVV10": -0.06}}, {"quantity": "largest rise", "definition": "Each method's own largest rise from one state to a later one, between the reactants and the products, among the path's states that it calculated. In r²SCAN+rVV10 it's from the path's start to the products apart.", "eV": {"r²SCAN+rVV10": 0.81, "HSE06-D3(BJ)": 0.63, "rev-vdW-DF2": 0.66, "RPBE": 1.03, "ωB97M-V": 0.75}, "agreement": "The slab's 4 methods with dispersion span 0.18 eV, or 22% of r²SCAN+rVV10's value.", "zero_point_term_to_add_eV": {"r²SCAN+rVV10": -0.11}}, {"quantity": "adsorption energy", "definition": "The energy of the path's start less that of the reactants apart. It's negative where the gas binds, before it reacts. Only places near the reacting sites were searched.", "eV": {"r²SCAN+rVV10": -1.44, "HSE06-D3(BJ)": -1.14, "rev-vdW-DF2": -1.01, "RPBE": 0.41, "ωB97M-V": -1.42}, "agreement": "The slab's 4 methods with dispersion agree on the sign, and span 0.43 eV, or 30% of r²SCAN+rVV10's value. RPBE, without dispersion, has the opposite sign to r²SCAN+rVV10."}, {"quantity": "reaction energy", "definition": "The energy of the products apart less that of the reactants apart. It's negative where the step releases energy. The surface after was relaxed from this path's end, and may not be in its lowest form.", "eV": {"r²SCAN+rVV10": -0.63, "HSE06-D3(BJ)": -0.51, "rev-vdW-DF2": -0.35, "RPBE": 0.62, "ωB97M-V": -0.67}, "agreement": "The slab's 4 methods with dispersion agree on the sign, and span 0.32 eV, or 51% of r²SCAN+rVV10's value. RPBE, without dispersion, has the opposite sign to r²SCAN+rVV10."}, {"quantity": "reaction energy before anything leaves", "definition": "The energy of the path's end less that of the reactants apart.", "eV": {"r²SCAN+rVV10": -1.22, "HSE06-D3(BJ)": -0.88, "rev-vdW-DF2": -0.75, "RPBE": 0.74, "ωB97M-V": -1.22}, "agreement": "The slab's 4 methods with dispersion agree on the sign, and span 0.47 eV, or 39% of r²SCAN+rVV10's value. RPBE, without dispersion, has the opposite sign to r²SCAN+rVV10."}, {"quantity": "desorption energy of what leaves", "definition": "The energy of the products apart less that of the path's end. It includes the surface's relaxation afterwards, and no barrier to it was searched for.", "eV": {"r²SCAN+rVV10": 0.59, "HSE06-D3(BJ)": 0.37, "rev-vdW-DF2": 0.4, "RPBE": -0.12, "ωB97M-V": 0.55}, "agreement": "The slab's 4 methods with dispersion agree on the sign, and span 0.22 eV, or 37% of r²SCAN+rVV10's value. RPBE, without dispersion, has the opposite sign to r²SCAN+rVV10.", "zero_point_term_to_add_eV": {"r²SCAN+rVV10": -0.08}}, {"quantity": "reaction energy once the surface has settled", "definition": "The same equation's energy, with the surface after in the lowest form that a separate search found for the ligand on that atom. It was relaxed by DFT, at a cutoff of 570 eV throughout, and no path to it was calculated. This record's doubts don't cover that form.", "eV": {"r²SCAN+rVV10": -0.7, "rev-vdW-DF2": -0.4, "RPBE": 0.62, "HSE06-D3(BJ)": -0.58, "ωB97M-V": -0.74}, "agreement": "The slab's 4 methods with dispersion agree on the sign, and span 0.34 eV, or 49% of r²SCAN+rVV10's value. RPBE, without dispersion, has the opposite sign to r²SCAN+rVV10."}, {"quantity": "energy of the deepest bound state that a separate search found", "definition": "From the reactants apart. The potential proposed it, and DFT relaxed it. The way into it wasn't calculated. In it the exchange is done, and the molecule that is to leave is still adsorbed. It has the bonds Zr25–F143 2.27, Zr25–O162 2.09, Zr25–O174 2.17 and F143–H161 1.02 Å.", "eV": {"r²SCAN+rVV10": -1.55, "HSE06-D3(BJ)": -1.2, "rev-vdW-DF2": -1.05, "RPBE": 0.57, "ωB97M-V": -1.49}, "agreement": "The slab's 4 methods with dispersion agree on the sign, and span 0.50 eV, or 32% of r²SCAN+rVV10's value. RPBE, without dispersion, has the opposite sign to r²SCAN+rVV10."}, {"quantity": "rise from that state", "definition": "The energy of the leaving gas and the surface after the step, less that state's. It is the leaving molecule's desorption (with any later settling of the surface), after the exchange, from the most strongly bound state that a separate search found. It matters only if the molecule reaches that state. The other values count from the path's own states.", "eV": {"r²SCAN+rVV10": 0.91, "HSE06-D3(BJ)": 0.69, "rev-vdW-DF2": 0.7, "RPBE": 0.05, "ωB97M-V": 0.82}, "agreement": "The slab's 4 methods with dispersion span 0.22 eV, or 24% of r²SCAN+rVV10's value."}], "rate_constants": {"about": "log₁₀ of rates in s⁻¹ over one saddle at one site, by harmonic transition-state theory. Each takes its method's energies, and r²SCAN+rVV10's quantum vibrations of the atoms that the zero-point terms cover, with those under 50 cm⁻¹ raised to that. The spread is that of the methods with dispersion. It isn't the whole error, since tunnelling, other paths, anharmonic motion and the other atoms' entropy are left out. None is given where a barrier is too low for the theory, or from a molecule that the method binds by under 3kT. They haven't been checked against measurements, and aren't rates of growth or etching.", "tables": [{"of": "From the path's start over the saddle. The molecule can desorb instead, so this doesn't rank gases by how readily they react. The products lie above this saddle, so the whole step can be far slower.", "rates": [{"celsius": 150, "log10_per_second": {"r²SCAN+rVV10": 6.5, "HSE06-D3(BJ)": 6.2, "rev-vdW-DF2": 6.9, "RPBE": null, "ωB97M-V": 6.2}, "spread_in_decades": 0.7}, {"celsius": 250, "log10_per_second": {"r²SCAN+rVV10": 7.7, "HSE06-D3(BJ)": 7.4, "rev-vdW-DF2": 8.0, "RPBE": null, "ωB97M-V": 7.5}, "spread_in_decades": 0.6}, {"celsius": 350, "log10_per_second": {"r²SCAN+rVV10": 8.5, "HSE06-D3(BJ)": 8.3, "rev-vdW-DF2": 8.7, "RPBE": null, "ωB97M-V": 8.3}, "spread_in_decades": 0.4}]}, {"of": "Backwards from the path's end over the saddle. The molecule can desorb instead, so this doesn't rank gases by how readily they react.", "rates": [{"celsius": 150, "log10_per_second": {"r²SCAN+rVV10": 8.5, "HSE06-D3(BJ)": 8.6, "rev-vdW-DF2": 9.3, "RPBE": null, "ωB97M-V": 8.0}, "spread_in_decades": 1.3}, {"celsius": 250, "log10_per_second": {"r²SCAN+rVV10": 9.2, "HSE06-D3(BJ)": 9.2, "rev-vdW-DF2": 9.8, "RPBE": null, "ωB97M-V": 8.7}, "spread_in_decades": 1.1}, {"celsius": 350, "log10_per_second": {"r²SCAN+rVV10": 9.6, "HSE06-D3(BJ)": 9.7, "rev-vdW-DF2": 10.2, "RPBE": null, "ωB97M-V": 9.3}, "spread_in_decades": 0.9}]}]}, "states": {"about": "All of these are r²SCAN+rVV10's, unless a key names another method. An atom's number is its place in the cell, and a bonded neighbour is any atom within about 1.3 times the sum of the covalent radii, which at a saddle can be a mere contact. Energies count from the surface before the step, with any arriving gas far away. An imaginary wavenumber is from DFT's curvature along a direction that the optimiser's model gave, so its size is a lower limit. Stiff vibrations are the harmonic ones above 1300 cm⁻¹, of the atoms around the reacting bonds alone. A slab's gap and edges are those of the whole thin slab at its k-points, surface states and underside included, so they aren't the material's own. Where a molecule has no bound empty level, its LUMO is a state of its box. The dipole is the whole cell's, and is positive where its positive end is on top.", "in_order": [{"state": "the surface before the step", "is": "a minimum", "lengths_Å": {"F143–Zr25": 1.88}, "bonded_neighbours_Å": {"Zr25": "F143 1.88, F133 2.02, F110 2.03, F119 2.04, F124 2.05, F116 2.12", "F143": "Zr25 1.88"}, "bader_charges_e": {"Zr25": 2.88, "F143": -0.65}, "gap_eV": {"r²SCAN+rVV10": 5.56, "HSE06-D3(BJ)": 7.06}, "band_edges_from_the_vacuum_eV": {"r²SCAN+rVV10": {"highest_filled": -10.82, "lowest_empty": -5.26}, "HSE06-D3(BJ)": {"highest_filled": -11.98, "lowest_empty": -4.92}}, "dipole_e_Å": 0.01}, {"state": "the arriving gas", "is": "a molecule of C₅H₂O₂F₆", "lengths_Å": {"H161–O174": 1.01}, "stiff_vibrations_per_cm": [1388, 1543, 1665, 2895], "bonded_neighbours_Å": {"H161": "O174 1.01", "O162": "C163 1.23", "O174": "H161 1.01, C169 1.31"}, "bader_charges_e": {"H161": 0.65, "O162": -1.15, "O174": -1.16}, "homo_lumo_gap_eV": {"r²SCAN+rVV10": 3.76, "HSE06-D3(BJ)": 4.67}}, {"state": "the path's start", "is": "a minimum", "energy_eV": -1.44, "lengths_Å": {"O162–Zr25": 2.16, "H161–F143": 2.92, "H161–O174": 1.0, "F143–Zr25": 1.89}, "stiff_vibrations_per_cm": [1363, 1471, 1625, 3038], "bonded_neighbours_Å": {"Zr25": "F143 1.89, F110 2.08, F119 2.09, F133 2.11, F124 2.12, F116 2.16, O162 2.16, O174 2.72", "F143": "Zr25 1.89", "H161": "O174 1.00", "O162": "C163 1.25, Zr25 2.16", "O174": "H161 1.00, C169 1.30, Zr25 2.72"}, "bader_charges_e": {"Zr25": 2.9, "F143": -0.67, "H161": 0.69, "O162": -1.22, "O174": -1.21, "sum over the atoms from the gas": 0.1}, "gap_eV": {"r²SCAN+rVV10": 3.47, "HSE06-D3(BJ)": 4.35}, "dipole_e_Å": 0.72, "other_bonds_since_the_reactants": "Zr25–O174 formed"}, {"state": "the saddle", "is": "a saddle", "energy_eV": -0.84, "lengths_Å": {"O162–Zr25": 2.24, "H161–F143": 1.31, "H161–O174": 1.09, "F143–Zr25": 2.1}, "angles_deg": {"F143–Zr25–O162": 118, "O174–H161–F143": 132, "Zr25–F143–H161": 86}, "imaginary_wavenumber_per_cm": 510, "stiff_vibrations_per_cm": [1429, 1650, 2123], "bonded_neighbours_Å": {"Zr25": "F119 2.06, F110 2.06, F116 2.07, F124 2.09, F133 2.10, F143 2.10, O162 2.24, O174 2.28", "F143": "Zr25 2.10", "H161": "O174 1.09", "O162": "C163 1.24, Zr25 2.24", "O174": "H161 1.09, C169 1.31, Zr25 2.28"}, "bader_charges_e": {"Zr25": 2.9, "F143": -0.71, "H161": 0.69, "O162": -1.19, "O174": -1.25}, "gap_eV": {"r²SCAN+rVV10": 3.66, "HSE06-D3(BJ)": 4.6}, "dipole_e_Å": 0.84}, {"state": "the path's end", "is": "a minimum", "energy_eV": -1.22, "lengths_Å": {"O162–Zr25": 2.19, "H161–F143": 0.94, "H161–O174": 2.02, "F143–Zr25": 2.46}, "stiff_vibrations_per_cm": [1428, 1622, 3817], "bonded_neighbours_Å": {"Zr25": "F110 2.06, F116 2.06, F119 2.06, F133 2.09, F124 2.11, F143 2.46, O174 2.11, O162 2.19", "F143": "H161 0.94, Zr25 2.46", "H161": "F143 0.94", "O162": "C163 1.25, Zr25 2.19", "O174": "C169 1.28, Zr25 2.11"}, "bader_charges_e": {"Zr25": 2.89, "F143": -0.74, "H161": 0.76, "O162": -1.2, "O174": -1.23}, "gap_eV": {"r²SCAN+rVV10": 3.5, "HSE06-D3(BJ)": 4.36}, "dipole_e_Å": 0.66, "other_bonds_since_the_reactants": "Zr25–O174 formed"}, {"state": "the surface after the step", "is": "a minimum", "lengths_Å": {"O162–Zr25": 2.17}, "stiff_vibrations_per_cm": [1417, 1618], "bonded_neighbours_Å": {"Zr25": "F116 2.04, F110 2.06, F119 2.06, F133 2.07, F124 2.09, O174 2.05, O162 2.17", "O162": "C163 1.25, Zr25 2.17", "O174": "C169 1.28, Zr25 2.05"}, "bader_charges_e": {"Zr25": 2.88, "O162": -1.2, "O174": -1.21}, "gap_eV": {"r²SCAN+rVV10": 3.41, "HSE06-D3(BJ)": 4.26}, "band_edges_from_the_vacuum_eV": {"r²SCAN+rVV10": {"highest_filled": -8.27, "lowest_empty": -4.86}, "HSE06-D3(BJ)": {"highest_filled": -8.81, "lowest_empty": -4.55}}, "dipole_e_Å": 0.48, "other_bonds_since_the_reactants": "Zr25–O174 formed"}, {"state": "the leaving gas", "is": "a molecule of HF", "lengths_Å": {"H161–F143": 0.92}, "stiff_vibrations_per_cm": [4093], "bonded_neighbours_Å": {"F143": "H161 0.92", "H161": "F143 0.92"}, "bader_charges_e": {"F143": -0.72, "H161": 0.72}, "homo_lumo_gap_eV": {"r²SCAN+rVV10": 9.74, "HSE06-D3(BJ)": 10.74}}]}, "structures": {"about": "Positions in Å of the reacting groups and the atoms that hold them, with the vacuum along +z. The minima and saddles are r²SCAN+rVV10's. The slab is periodic in its plane, so two bonded atoms may be printed a cell apart.", "the path's start": "Zr25 15.17 11.81 17.98; F110 17.10 11.05 18.11; F116 16.10 12.92 16.38; F119 13.23 11.68 17.20; F124 15.29 10.48 16.33; F133 14.35 13.75 18.01; F143 14.69 10.26 18.96; H161 12.51 12.02 19.79; O162 16.11 12.84 19.62; C163 15.91 13.67 20.53; C164 17.16 14.48 20.93; F165 17.99 13.68 21.61; F166 17.79 14.91 19.83; F167 16.86 15.53 21.69; C168 14.70 13.91 21.22; C169 13.53 13.27 20.91; C170 12.26 13.61 21.69; F171 12.22 14.89 22.04; F172 11.18 13.31 20.98; F173 12.24 12.87 22.81; O174 13.44 12.33 20.02; H175 14.68 14.68 21.97", "the saddle": "Zr25 15.16 11.83 17.89; F110 16.99 10.94 18.25; F116 16.03 12.87 16.33; F119 13.26 11.65 17.13; F124 15.30 10.47 16.32; F133 14.21 13.70 18.04; F143 14.51 10.04 18.78; H161 14.15 10.78 19.79; O162 16.40 13.22 19.14; C163 16.30 13.77 20.24; C164 17.41 14.79 20.57; F165 18.40 14.14 21.18; F166 17.87 15.34 19.45; F167 16.97 15.75 21.39; C168 15.36 13.47 21.28; C169 14.45 12.47 21.13; C170 13.54 12.00 22.25; F171 13.89 12.54 23.42; F172 12.28 12.33 21.98; F173 13.62 10.67 22.35; O174 14.26 11.85 19.99; H175 15.43 14.00 22.21", "the path's end": "Zr25 15.19 11.86 17.91; F110 16.93 10.84 18.29; F116 16.02 12.88 16.33; F119 13.25 11.57 17.26; F124 15.28 10.46 16.34; F133 14.21 13.70 18.03; F143 14.51 9.60 18.63; H161 14.11 9.76 19.46; O162 16.49 13.22 19.03; C163 16.36 13.76 20.15; C164 17.45 14.79 20.50; F165 18.46 14.15 21.09; F166 17.89 15.37 19.39; F167 17.00 15.72 21.34; C168 15.39 13.46 21.12; C169 14.50 12.44 20.92; C170 13.47 12.07 21.99; F171 13.73 12.64 23.16; F172 12.25 12.46 21.59; F173 13.45 10.74 22.16; O174 14.43 11.70 19.87; H175 15.37 14.02 22.05", "the deeper bound state": "Zr25 15.19 11.87 17.98; F110 17.10 11.05 18.16; F116 16.00 12.90 16.35; F119 13.27 11.51 17.28; F124 15.33 10.48 16.32; F133 14.17 13.72 17.99; F143 15.00 9.73 18.73; H161 15.87 9.20 18.78; O162 14.31 11.85 19.88; C163 14.35 12.62 20.89; C164 13.21 12.38 21.89; F165 13.45 12.99 23.06; F166 12.08 12.87 21.38; F167 13.05 11.08 22.11; C168 15.28 13.61 21.11; C169 16.28 13.85 20.17; C170 17.36 14.91 20.46; F171 18.44 14.31 20.97; F172 17.71 15.51 19.32; F173 16.95 15.83 21.33; O174 16.44 13.26 19.07; H175 15.24 14.21 22.01"}, "run_times": ["search for a molecule's low forms with the learned potential OrbMol-v2, 2 runs (2 to 15 atoms): 16 to 82 s each on 8 vCPUs (AMD EPYC).", "search for the step's paths with the learned potential PET-MAD and D3(BJ) (175 atoms): 14,249 s on 16 vCPUs (AMD EPYC).", "r²SCAN+rVV10 relaxation, with the learned potential PET-MAD choosing the steps, 12 runs (160 to 175 atoms): 44 to 238 s each on 16 vCPUs (AMD EPYC, Intel Xeon).", "r²SCAN+rVV10 single point, with a search for lower electronic states, 15 runs (160 to 175 atoms): 111 to 435 s each on 16 vCPUs (AMD EPYC, Intel Xeon).", "r²SCAN+rVV10 relaxation of a molecule in the DFT code, with the learned potential PET-MAD choosing the steps, 3 runs (2 to 15 atoms): 15 to 44 s each on 8 vCPUs (AMD EPYC, Intel Xeon).", "r²SCAN+rVV10 single point of a molecule in the DFT code, with a search for lower electronic states, 4 runs (2 to 15 atoms): 14 to 38 s each on 8 vCPUs (AMD EPYC).", "r²SCAN+rVV10 search for saddles and their ends in the DFT code, with the learned potential PET-MAD choosing the steps (175 atoms): 2,266 s on 16 vCPUs (AMD EPYC).", "rev-vdW-DF2 single point of a molecule in the DFT code, with a search for lower electronic states, 3 runs (2 to 15 atoms): 14 to 22 s each on 8 vCPUs (AMD EPYC).", "RPBE single point of a molecule in the DFT code, with a search for lower electronic states, 3 runs (2 to 15 atoms): 8 to 12 s each on 8 vCPUs (AMD EPYC).", "HSE06-D3(BJ) single point of a molecule in the DFT code, with a search for lower electronic states, 2 runs (15 atoms): 17 to 19 s each on one H200.", "ωB97M-V single point of a molecule in the DFT code, with a search for lower electronic states, 2 runs (15 atoms): 18 to 22 s each on one H200.", "HSE06-D3(BJ) single point of a molecule in the DFT code, with a search for lower electronic states, 2 runs (2 atoms): 13 to 19 s each on 8 vCPUs (AMD EPYC).", "ωB97M-V single point of a molecule in the DFT code, with a search for lower electronic states, 2 runs (2 atoms): 36 to 66 s each on 8 vCPUs (AMD EPYC).", "rev-vdW-DF2 single point, with a search for lower electronic states, 4 runs (160 to 175 atoms): 52 to 108 s each on 16 vCPUs (AMD EPYC).", "RPBE single point, with a search for lower electronic states, 4 runs (160 to 175 atoms): 42 to 89 s each on 16 vCPUs (AMD EPYC, Intel Xeon).", "HSE06-D3(BJ) single point, with a search for lower electronic states, 3 runs (160 to 173 atoms): 20 to 27 s each on one H200.", "ωB97M-V single point, with a search for lower electronic states, 3 runs (160 to 173 atoms): 55 to 81 s each on one H200.", "rev-vdW-DF2 single points on 4 structures in the DFT code, with a search for lower electronic states (175 atoms): 319 s on 16 vCPUs (AMD EPYC).", "RPBE single points on 4 structures in the DFT code, with a search for lower electronic states (175 atoms): 229 s on 16 vCPUs (AMD EPYC).", "HSE06-D3(BJ) single points on 4 structures in the DFT code, with a search for lower electronic states (175 atoms): 86 s on one H200.", "ωB97M-V single points on 4 structures in the DFT code, with a search for lower electronic states (175 atoms): 262 s on one H200.", "r²SCAN+rVV10 force constants by finite differences in the DFT code, 5 runs (160 to 175 atoms): 465 to 1,226 s each on 16 vCPUs (AMD EPYC).", "r²SCAN+rVV10 force constants by finite differences in the DFT code, 2 runs (2 to 15 atoms): 41 to 146 s each on 8 vCPUs (AMD EPYC).", "search for bound states with the learned potential PET-MAD and D3(BJ) (175 atoms): 478 s on 16 vCPUs (Intel Xeon).", "HSE06-D3(BJ) single point, with a search for lower electronic states (175 atoms): 26 s on one H100.", "ωB97M-V single point, with a search for lower electronic states (175 atoms): 77 s on one H100.", "search for low forms with the learned potential PET-MAD and D3(BJ) (173 atoms): 2,077 s on 16 vCPUs (AMD EPYC).", "r²SCAN+rVV10 relaxation of a molecule in the DFT code, with the learned potential OrbMol-v2 choosing the steps, 2 runs (2 to 15 atoms): 12 to 27 s each on 16 vCPUs (AMD EPYC).", "r²SCAN+rVV10 single point of a molecule in the DFT code, with a search for lower electronic states (15 atoms): 29 s on 16 vCPUs (AMD EPYC).", "rev-vdW-DF2 single point of a molecule in the DFT code, with a search for lower electronic states (15 atoms): 20 s on 16 vCPUs (AMD EPYC).", "RPBE single point of a molecule in the DFT code, with a search for lower electronic states (15 atoms): 13 s on 16 vCPUs (AMD EPYC)."]}